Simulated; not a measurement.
{"material": "amorphous Ge₃₄As₂₈Te₃₈", "nominal_atomic_percent": {"As": 28.0, "Ge": 34.0, "Te": 38.0}, "how_its_cells_were_made": "A learned potential (a NEP) cooled 6 melts of about 100 atoms (starting temperature 1200 K) at 0.7 K/ps, under 0.3 GPa, and another, PET-MAD, annealed them. VASP, in r²SCAN+rVV10 without spin, then relaxed each glass's atoms and volume at 0 K. The melts were cooled under a load, which was chosen to bring six trial glasses near their measured densities. So fast a quench leaves more disorder than a real glass has, and the composition may really crystallise or unmix.", "cell": "Number 5 of 6. One cell's values scatter about the glass's.", "atoms_in_the_cell": {"As": 28, "Ge": 34, "Te": 38}, "structure": {"method": "A learned potential's quench, last relaxed in r²SCAN+rVV10 by our DFT code.", "cubic_cell_side_angstrom": 14.307, "positions_angstrom": {"As": [[2.31, 2.28, 3.86], [6.44, 6.6, 1.75], [12.66, 3.67, 10.22], [6.67, 13.0, 3.58], [0.08, 0.86, 12.14], [0.2, 4.54, 4.41], [8.83, 12.7, 2.35], [5.95, 0.38, 1.91], [8.9, 3.63, 9.78], [9.07, 3.77, 5.7], [12.68, 7.24, 9.18], [13.11, 6.5, 4.95], [9.38, 1.96, 2.46], [0.03, 1.24, 3.27], [10.09, 14.27, 3.86], [12.0, 6.87, 2.8], [12.81, 1.16, 10.27], [0.55, 9.95, 11.1], [7.69, 2.3, 4.28], [13.1, 3.29, 2.79], [0.79, 7.99, 4.94], [11.35, 9.12, 3.57], [1.12, 12.4, 2.33], [8.22, 0.38, 0.9], [8.78, 6.27, 2.47], [0.24, 3.58, 0.81], [13.29, 0.85, 5.44], [8.0, 0.08, 5.28]], "Ge": [[1.24, 10.16, 6.55], [13.65, 7.97, 1.3], [4.97, 13.1, 0.23], [2.71, 10.52, 2.78], [8.1, 5.81, 4.77], [6.55, 10.54, 10.06], [10.99, 9.05, 6.01], [4.98, 2.88, 9.83], [2.19, 6.7, 13.0], [13.43, 13.05, 13.05], [7.59, 4.01, 7.72], [8.94, 8.73, 2.94], [2.34, 2.18, 1.36], [7.71, 9.56, 6.74], [0.84, 13.61, 5.87], [0.26, 11.38, 0.2], [7.49, 7.56, 13.99], [10.68, 0.99, 11.64], [6.48, 6.15, 8.69], [10.8, 9.37, 12.22], [5.39, 13.91, 12.01], [0.7, 4.26, 9.72], [7.76, 7.17, 10.65], [13.91, 3.05, 6.33], [9.14, 1.21, 9.71], [6.97, 14.26, 9.87], [10.15, 13.3, 13.11], [5.36, 3.26, 3.69], [1.57, 8.21, 2.5], [13.01, 8.34, 11.42], [9.72, 12.18, 8.34], [13.12, 1.94, 13.98], [3.77, 13.56, 8.65], [0.74, 6.61, 8.77]], "Te": [[10.16, 11.51, 5.78], [6.99, 12.34, 7.92], [4.2, 5.34, 9.67], [3.15, 14.22, 4.66], [4.04, 11.9, 10.78], [11.89, 3.98, 7.74], [6.55, 3.99, 1.25], [4.73, 10.56, 1.16], [6.8, 9.47, 4.19], [9.24, 9.13, 9.75], [12.22, 14.07, 0.95], [2.81, 6.22, 1.36], [2.42, 14.03, 0.3], [1.16, 12.72, 8.28], [5.5, 5.63, 4.9], [2.05, 9.88, 13.3], [5.48, 8.41, 7.85], [3.62, 10.67, 5.21], [12.29, 10.09, 0.57], [9.26, 6.21, 12.6], [4.24, 3.26, 14.06], [13.98, 11.56, 4.68], [5.81, 8.23, 12.13], [2.11, 6.3, 6.47], [1.83, 4.0, 12.07], [1.56, 2.55, 7.93], [11.73, 11.9, 11.33], [10.91, 3.07, 13.26], [10.54, 0.37, 7.67], [12.67, 9.58, 8.01], [5.88, 2.05, 7.52], [9.21, 7.17, 6.78], [13.74, 6.54, 13.33], [8.52, 9.8, 0.58], [3.18, 1.16, 10.55], [2.24, 8.57, 9.67], [7.78, 12.4, 11.86], [6.99, 3.12, 11.55]]}}, "density": {"method": "The volume that VASP's r²SCAN+rVV10 gave after the learned potential's quench.", "known_error": "It was about 4% under the measured density in 32 chalcogenide glasses and films.", "g_per_cm3": 5.34}, "thermal_conductivity": {"method": "Calculated by the harmonic theory of Allen and Feldman, in r²SCAN+rVV10 without spin, by our plane-wave PAW DFT code. That relaxed the cell's atoms again at its volume, to 0.003 eV/Å, and found its force constants by perturbation theory, at 300 eV and Γ. They were interpolated to 4×4×4 wavevectors. The long-ranged forces of the Born charges are left out in this cell, where the filled and empty levels at that k-point, which may be a defect's, lie within 0.5 eV, and the levels there are smeared by 0.05 eV. A mode's diffusivity sums its couplings to the others by the heat flux, and we gave that sum's delta function a Gaussian's standard deviation of 0.38 meV, which is four spacings of the lower half of the modes. The modes have Bose–Einstein statistics, and the structure is frozen at every temperature. Anharmonicity, the long free paths of sound waves, any electrons' heat and a film's interfaces are left out.", "known_error": "It usually reads low, and it failed its check on changes. For about 35 chalcogenide glasses and films at room temperature, it gave a median of about 0.75 of the measured value, and 0.6 to 1.15 for eight in ten. Most bulk selenides read about 0.7, as did Ge₂Sb₂Te₅, the best-measured film, while one laboratory's films and two Te-rich glasses mostly read high. It followed the changes among bulk Ge–Ga–Se glasses, but among like tellurides it did worse than assuming none. Other temperatures are unchecked, and many such glasses soften or crystallise below 600 K.", "at_300_k_w_per_m_k": 0.157, "along_x_y_and_z_at_300_k_w_per_m_k": [0.118, 0.171, 0.183], "by_temperature_w_per_m_k": {"100 K": 0.144, "150 K": 0.152, "200 K": 0.155, "250 K": 0.156, "300 K": 0.157, "400 K": 0.158, "500 K": 0.159, "600 K": 0.159}}, "run_times": ["r²SCAN+rVV10 relaxation, perturbation theory and Allen–Feldman sums in our DFT code (100 atoms): 1,076 s on 16 vCPUs (AMD EPYC)."]}